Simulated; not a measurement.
{"formula": "HfTiI6", "space_group": "C2/m", "property": "magnetocrystalline anisotropy and orbital moments", "method": {"name": "r²SCAN with spin–orbit coupling, in the projected form, by second variation", "program": "dft", "known_error": "Our tests hardly cover such a crystal, and so don't give its error. r²SCAN has no unique form for spins that can tilt. On 60 random magnets with small cells, in the DFT code but with older PAW data and coarser k-meshes, the spin–orbit part in its multicollinear form, which we trust less, differed from the projected form's by a median of 21%, and had the other sign for 6. In the projected form, second variation came within 10% of self-consistent runs for 56 of the 58 of those that had both."}, "notes": ["These values belong to the calculated collinear order, which may well not be the real one, and another order would have others.", "In the calculated order, spins are opposed in all of the Ti–Ti pairs at 6.77 Å and in none at 7.21 Å. The real crystal's pattern can be another.", "Spin–orbit coupling is added to the collinear state by second variation. In r²SCAN the spin moments within atomic spheres are Ti ±1.43 μB. This calculation leaves out the U, so its moments and gap differ from the ground state's. Without spin–orbit coupling, and on a rough k-mesh, the gap is about 0.7 eV.", "The remaining notes are on the crystal's structure and ground state.", "In our tests on five chlorides and bromides, the gap in r²SCAN with a U was up to 1.5 eV too narrow.", "r²SCAN+U+rVV10 can choose the wrong magnetic order, or give one to a crystal that really has none.", "With a U, an order of the d orbitals can distort a crystal far more than it really does."], "caution": "Some of these results are doubtful; see the notes after them.", "values": {"anisotropy_constant_MJ_per_m3": 0.0039, "anisotropy_energy_meV_per_magnetic_atom": 0.0075, "hard_axis": "[1 0 −0.03]", "direction_is_clear_of_the_known_error": false, "orbital_moments_μB": {"spins along [0.03 0 1]": {"Ti": -0.017}, "spins along b": {"Ti": -0.01}}}, "structure": {"cell": {"a": 7.21, "b": 12.49, "c": 6.774, "beta": 90.23}, "sites": [["Hf", "2a", 0, 0, 0], ["Ti", "2c", 0, 0, 0.5], ["I", "4i", 0.3216, 0, 0.2439], ["I", "8j", 0.1589, 0.161, 0.7541]], "relaxed_in": "r²SCAN+U+rVV10 (U = 1.4 eV on Ti)", "starting_structure": "a calculated one from the Open Quantum Materials Database"}, "ground_state": {"method": "r²SCAN+U+rVV10", "program": "dft", "energy_above_hull_meV_per_atom": 0, "magnetic_order": "antiferromagnetic"}, "notes_on_the_results": {"notes": ["These values may be far off, even in sign, since it is an insulator whose Ti has 1 of one spin's d orbitals, and none of the other's, over 80% full.", "The easiest direction comes out as [0.03 0 1]. Spins along b cost 0.007 meV per magnetic atom more, and along [1 0 −0.03], the hardest, 0.635. The barrier between the first two is K = 0.0039 MJ/m³, to within about 0.0005 from the k-points and their smearing. K is less than semilocal functionals usually miss by in an insulator, so which direction is easier isn't settled.", "In meV per magnetic atom, the energy along b less that along [0.03 0 1] is made of +0.0100 from spin–orbit coupling in second variation and −0.0026 from the dipolar fields between the atoms (without a sample's shape). Half the change in each element's spin–orbit energy is Hf −0.0228, Ti +0.0253, I +0.0021. That splits what two elements cause together equally between them, and would add up to the first part if second order were exact. Here the shares add up to +0.0046, which is far from it, so they are at best a rough guide to which element causes the anisotropy.", "Orbital moments are means over a site's atoms, projected on orthogonalised (Löwdin) atomic orbitals, in second variation, and positive where parallel to the atom's spin.", "The elements' parts nearly cancel, so second variation may be far off a self-consistent result.", "The dipolar part is summed over the spin density of the run without spin–orbit coupling. It leaves out each atom's field on itself, taking an atom to be all the points that lie nearest to it.", "In its projected form, r²SCAN sees the spin density only along the direction that is being tested, so a tilt of the spins away from that direction has no exchange field.", "The finest k-mesh has 240 points, with a smearing of 0.05 eV. The directions are compared by their free energies at that smearing. The PAW data and the cutoff, of 429 eV, are the defaults of the DFT code.", "The anisotropy is for 0 K, and includes the dipolar energy. We haven't tested the orbital moments against measurements. The anisotropy belongs to the distorted crystal, and can be quite different in space group P-31m, with which the relaxation began.", "The remaining notes are on the crystal's structure and ground state.", "The crystal's structure is within 0.1 Å of space group P-31m.", "The crystal's relaxation began in space group P-31m with 8 atoms in the primitive cell, and didn't keep that symmetry."]}, "run_times": {"this_property": ["r²SCAN single point, 2 runs (16 atoms, spin-polarised): 28 s (24 k-points) and 29 s (30 k-points) on 8 vCPUs (Intel Xeon).", "NumPy and SciPy, dipolar sum over the spin density: 14 s on 8 vCPUs (Intel Xeon).", "r²SCAN single point with force-theorem magnetic anisotropy, continued from the converged state, 2 runs (16 atoms, 30 k-points, spin-polarised): 83 s and 3.9 min (240-point k-mesh for the non-self-consistent bands) on 8 vCPUs (Intel Xeon).", "Together these used 51 vCPU-minutes."]}}